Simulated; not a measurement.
{"material": "Ag(001) on PtSi(111) (MnP structure)", "family": "metal films on silicides and a germanide", "design": {"metal": "Ag(001)", "substrate": "PtSi(111)"}, "interface": "Ag(001) on PtSi(111) (MnP structure)", "metal_structure": "fcc", "model": "A clean film on a clean face, at 0 K. It is strained to a common cell with at least six of its atoms to a layer, and never to a smaller one or a multiple of that, even where the two lattices match, so it usually meets the face at many different sites. The work of adhesion is the work to part them, or twice the metal's surface energy if that is less. The contact angle follows from it by the Young–Dupré equation.", "method": "r²SCAN+rVV10 with PAW at 450 eV, in the DFT code. The learned potential PET-MAD searched for the face's reconstruction and the film's placing, and DFT relaxed the lowest that it found, with the ceramic's lower half held and the film's outer layers rigid. There is no dipole correction. Each material's crystal and surface energy, and an insulator's band edges, were calculated once beforehand, and aren't among this design's timed runs.", "check_against_measurements": {"summary": "No measurement of wetting was found for these crystals, so the values are unchecked. On insulating oxides and halides, the same method's changes were 0.73 J/m² off, against 0.84 for predicting none.", "properties": {}}, "work_of_adhesion_J_per_m2": 2.11, "work_to_part_J_per_m2": 2.11, "work_to_part_before_sides_relax_J_per_m2": 2.35, "work_to_part_by_PET_MAD_J_per_m2": 1.58, "given_back_as_sides_relax_J_per_m2": {"film": 0.15, "ceramic": 0.09}, "contact_angle_degrees": 51, "metal_surface_energy_J_per_m2": 1.29, "ceramic_surface_energy_mean_of_both_faces_J_per_m2": 1.62, "first_layer_above_highest_ceramic_atom_angstrom": 1.82, "first_layer_to_nearest_ceramic_atom": {"Ag–Pt": {"least_angstrom": 2.6, "mean_angstrom": 2.9, "film_atoms": 11, "film_atoms_near_the_least": 7, "near_means_within_angstrom": 0.35}, "Ag–Si": {"least_angstrom": 2.49, "mean_angstrom": 2.82, "film_atoms": 11, "film_atoms_near_the_least": 8, "near_means_within_angstrom": 0.35}}, "in_the_top_angstrom_of_a_cell_of_the_bare_face": "3 Pt and 3 Si", "area_angstrom2": 88.7, "film_principal_strains": [0.0334, -0.0603], "angle_as_laid_between_film_shortest_in_plane_bond_and_face_shortest_repeat_degrees": 24.4, "k_mesh": [4, 2, 1], "crystals": ["PtSi is indexed in Pnma, with a = 5.602 Å, b = 3.598 Å, c = 5.934 Å, as DFT relaxed it. It started from the Crystallography Open Database's entry 2106969, which PET-MAD relaxed first."], "structure_relaxed_by_PET_MAD": {"cell_angstrom": [[6.658, 0.0, 0.0], [2.769, 13.324, 0.0], [0.0, 0.0, 28.816]], "elements": ["Pt", "Pt", "Si", "Si", "Pt", "Pt", "Si", "Si", "Si", "Si", "Pt", "Pt", "Si", "Si", "Pt", "Pt", "Pt", "Pt", "Si", "Si", "Pt", "Pt", "Si", "Si", "Si", "Si", "Pt", "Pt", "Si", "Si", "Pt", "Pt", "Pt", "Pt", "Si", "Si", "Pt", "Pt", "Si", "Si", "Si", "Si", "Pt", "Pt", "Si", "Si", "Pt", "Pt", "Pt", "Pt", "Si", "Si", "Pt", "Pt", "Si", "Si", "Si", "Si", "Pt", "Pt", "Si", "Si", "Pt", "Pt", "Ag", "Ag", "Ag", "Ag", "Ag", "Ag", "Ag", "Ag", "Ag", "Ag", "Ag", "Ag", "Ag", "Ag", "Ag", "Ag", "Ag", "Ag", "Ag", "Ag", "Ag", "Ag", "Ag", "Ag", "Ag", "Ag", "Ag", "Ag", "Ag", "Ag", "Ag", "Ag", "Ag", "Ag", "Ag", "Ag", "Ag", "Ag", "Ag", "Ag", "Ag", "Ag", "Ag", "Ag"], "positions_angstrom": [[6.367, 6.49, 5.5], [4.423, 13.152, 5.5], [4.056, 5.944, 5.728], [8.77, 12.606, 5.728], [4.206, 0.935, 6.179], [2.261, 7.597, 6.179], [5.86, 2.681, 6.113], [3.916, 9.343, 6.113], [1.598, 2.088, 5.836], [6.312, 8.749, 5.836], [3.238, 3.707, 6.345], [7.952, 10.369, 6.345], [1.461, 5.281, 6.524], [6.174, 11.943, 6.524], [5.624, 4.694, 7.447], [3.679, 11.356, 7.447], [6.607, 0.835, 7.76], [4.662, 7.497, 7.76], [4.127, 0.504, 8.471], [2.183, 7.166, 8.471], [2.303, 2.1, 8.751], [7.017, 8.762, 8.751], [3.786, 3.994, 8.802], [8.5, 10.656, 8.802], [6.461, 2.941, 8.902], [4.517, 9.603, 8.902], [1.311, 4.856, 9.015], [6.024, 11.518, 9.015], [6.176, 6.468, 9.291], [4.232, 13.13, 9.291], [3.64, 6.087, 10.049], [8.354, 12.748, 10.049], [4.665, 2.15, 10.411], [2.718, 8.834, 10.382], [2.174, 1.765, 11.171], [6.857, 8.451, 11.161], [7.028, 3.403, 11.41], [5.074, 10.082, 11.419], [1.865, 5.339, 11.55], [6.593, 11.994, 11.576], [4.547, 4.276, 11.579], [2.586, 10.932, 11.627], [6.032, 6.143, 11.684], [4.09, 12.798, 11.712], [6.173, 1.105, 12.032], [4.19, 7.753, 11.994], [3.663, 0.76, 12.812], [1.68, 7.435, 12.722], [2.756, 3.59, 12.984], [7.456, 10.232, 13.045], [6.928, 3.067, 13.886], [4.894, 9.687, 13.86], [5.157, 4.672, 14.106], [3.206, 11.347, 14.194], [4.794, 13.092, 14.47], [6.88, 6.211, 14.501], [2.536, 5.531, 14.431], [7.316, 12.251, 14.406], [6.108, 0.78, 14.433], [3.999, 7.403, 14.34], [4.355, 2.467, 14.698], [2.26, 9.063, 14.81], [2.039, 2.051, 15.121], [6.57, 8.456, 15.0], [8.478, 6.722, 16.82], [5.778, 5.399, 16.866], [9.704, 4.218, 16.808], [9.868, 10.296, 16.968], [7.308, 9.213, 17.384], [11.255, 7.893, 17.032], [11.0, 13.581, 17.092], [8.274, 12.556, 16.866], [12.413, 11.245, 16.241], [9.691, 16.19, 17.04], [13.68, 15.02, 17.075], [10.412, 5.969, 19.047], [7.765, 4.8, 19.028], [5.077, 3.583, 19.105], [11.854, 9.707, 19.114], [9.234, 8.428, 19.178], [6.442, 7.185, 19.154], [13.046, 13.19, 19.1], [10.444, 12.013, 19.203], [7.876, 10.934, 19.274], [11.777, 15.672, 19.106], [9.05, 14.399, 19.128], [8.44, 6.604, 21.278], [5.768, 5.393, 21.278], [9.753, 4.182, 21.278], [9.801, 10.238, 21.278], [7.128, 9.027, 21.278], [11.113, 7.815, 21.278], [11.161, 13.872, 21.278], [8.488, 12.66, 21.278], [12.474, 11.449, 21.278], [9.849, 16.294, 21.278], [13.834, 15.083, 21.278], [10.433, 5.998, 23.316], [7.76, 4.787, 23.316], [5.087, 3.576, 23.316], [11.794, 9.632, 23.316], [9.121, 8.421, 23.316], [6.448, 7.21, 23.316], [13.154, 13.266, 23.316], [10.481, 12.055, 23.316], [7.808, 10.844, 23.316], [11.842, 15.688, 23.316], [9.169, 14.477, 23.316]]}, "structure_relaxed_by_DFT": {"cell_angstrom": [[6.658, 0.0, 0.0], [2.769, 13.324, 0.0], [0.0, 0.0, 28.816]], "elements": ["Pt", "Pt", "Si", "Si", "Pt", "Pt", "Si", "Si", "Si", "Si", "Pt", "Pt", "Si", "Si", "Pt", "Pt", "Pt", "Pt", "Si", "Si", "Pt", "Pt", "Si", "Si", "Si", "Si", "Pt", "Pt", "Si", "Si", "Pt", "Pt", "Pt", "Pt", "Si", "Si", "Pt", "Pt", "Si", "Si", "Si", "Si", "Pt", "Pt", "Si", "Si", "Pt", "Pt", "Pt", "Pt", "Si", "Si", "Pt", "Pt", "Si", "Si", "Si", "Si", "Pt", "Pt", "Si", "Si", "Pt", "Pt", "Ag", "Ag", "Ag", "Ag", "Ag", "Ag", "Ag", "Ag", "Ag", "Ag", "Ag", "Ag", "Ag", "Ag", "Ag", "Ag", "Ag", "Ag", "Ag", "Ag", "Ag", "Ag", "Ag", "Ag", "Ag", "Ag", "Ag", "Ag", "Ag", "Ag", "Ag", "Ag", "Ag", "Ag", "Ag", "Ag", "Ag", "Ag", "Ag", "Ag", "Ag", "Ag", "Ag", "Ag"], "positions_angstrom": [[6.367, 6.49, 5.5], [4.423, 13.152, 5.5], [4.056, 5.944, 5.728], [8.77, 12.606, 5.728], [4.206, 0.935, 6.179], [2.261, 7.597, 6.179], [5.86, 2.681, 6.113], [3.916, 9.343, 6.113], [1.598, 2.088, 5.836], [6.312, 8.749, 5.836], [3.238, 3.707, 6.345], [7.952, 10.369, 6.345], [1.461, 5.281, 6.524], [6.174, 11.943, 6.524], [5.624, 4.694, 7.447], [3.679, 11.356, 7.447], [6.607, 0.835, 7.76], [4.662, 7.497, 7.76], [4.127, 0.504, 8.471], [2.183, 7.166, 8.471], [2.303, 2.1, 8.751], [7.017, 8.762, 8.751], [3.786, 3.994, 8.802], [8.5, 10.656, 8.802], [6.461, 2.941, 8.902], [4.517, 9.603, 8.902], [1.311, 4.856, 9.015], [6.024, 11.518, 9.015], [6.176, 6.468, 9.291], [4.232, 13.13, 9.291], [3.64, 6.087, 10.049], [8.354, 12.748, 10.049], [4.674, 2.157, 10.393], [2.71, 8.844, 10.379], [2.168, 1.792, 11.152], [6.854, 8.471, 11.142], [7.028, 3.418, 11.396], [5.068, 10.085, 11.402], [1.856, 5.345, 11.52], [6.569, 12.012, 11.556], [4.536, 4.277, 11.562], [2.571, 10.937, 11.616], [6.007, 6.161, 11.662], [4.071, 12.809, 11.679], [6.153, 1.108, 11.979], [4.17, 7.758, 11.944], [3.612, 0.766, 12.81], [1.635, 7.416, 12.72], [2.738, 3.593, 12.958], [7.424, 10.242, 13.01], [6.918, 3.067, 13.854], [4.887, 9.679, 13.838], [5.13, 4.654, 14.061], [3.178, 11.317, 14.121], [4.738, 13.071, 14.467], [6.842, 6.187, 14.506], [2.527, 5.528, 14.41], [7.302, 12.247, 14.389], [6.117, 0.753, 14.326], [4.001, 7.386, 14.25], [4.344, 2.439, 14.628], [2.259, 9.041, 14.731], [2.019, 2.029, 15.061], [6.568, 8.442, 14.926], [8.432, 6.719, 16.811], [5.691, 5.359, 16.841], [9.622, 4.213, 16.781], [9.852, 10.305, 16.89], [7.264, 9.205, 17.311], [11.229, 7.882, 16.936], [11.014, 13.636, 17.077], [8.311, 12.604, 16.828], [12.406, 11.281, 16.234], [9.698, 16.201, 16.989], [13.68, 15.062, 17.016], [10.385, 5.979, 18.957], [7.736, 4.804, 18.965], [5.062, 3.595, 19.033], [11.817, 9.691, 19.025], [9.215, 8.437, 19.07], [6.414, 7.179, 19.051], [13.059, 13.224, 19.029], [10.441, 12.013, 19.102], [7.86, 10.948, 19.149], [11.776, 15.697, 19.034], [9.054, 14.418, 19.042], [8.43, 6.607, 21.132], [5.757, 5.396, 21.132], [9.742, 4.184, 21.132], [9.79, 10.241, 21.132], [7.117, 9.029, 21.132], [11.103, 7.818, 21.132], [11.151, 13.874, 21.132], [8.478, 12.663, 21.132], [12.463, 11.452, 21.132], [9.838, 16.297, 21.132], [13.824, 15.086, 21.132], [10.423, 6.001, 23.17], [7.75, 4.79, 23.17], [5.077, 3.579, 23.17], [11.783, 9.635, 23.17], [9.11, 8.424, 23.17], [6.437, 7.212, 23.17], [13.144, 13.269, 23.17], [10.47, 12.057, 23.17], [7.798, 10.846, 23.17], [11.831, 15.691, 23.17], [9.158, 14.48, 23.17]]}, "run_times": ["search of a film's placings with PET-MAD (108 atoms): 71 s on 16 vCPUs (AMD EPYC).", "r²SCAN+rVV10 relaxation of a slab, 5 runs (44 to 108 atoms): 77 to 410 s each on 16 vCPUs (AMD EPYC, Intel Xeon)."]}